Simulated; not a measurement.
{"formula": "NaFeO2", "space_group": "P4_12_12", "property": "relaxed structure and formation energy", "method": {"name": "r²SCAN+U (U = 2.5 eV on Fe)", "program": "dft", "known_error": "On oxides and halides with a U in our tests, it missed measured formation enthalpies by 0.03 eV per atom and volumes by 1% on average. Its competing phases and elements may have used any of our builds. Put on one zero, their energies agreed within 0.13 meV per atom in nine of ten, but about one magnetic run in fifty ended in another state."}, "notes": ["A learned potential took the relaxation's first steps, and DFT finished it. No distortion of lower symmetry was looked for, except any that an order of spins or orbitals brings, so the crystal may be unstable against one.", "The hull is built from a list of measured and predicted phases of these elements, in the same method. Most of those were relaxed by a learned potential and then loosely by DFT, which in a few left the potential's cell as it was.", "The energies of the metals with a U, and of O₂, F₂ and Cl₂, each have a shift that is fitted to measured formation enthalpies.", "The formation energy is relative to bcc Na, Fe's fitted energy and O₂'s fitted energy.", "A real form can lie above another if it is made at high pressure or temperature. DFT can also misrank two forms, as r²SCAN puts rutile above anatase, and hcp Co above bcc.", "In our tests on oxides, the gap in r²SCAN with a U missed measured ones by 0.5 eV on average, and was about as often too wide as too narrow.", "r²SCAN+U can choose the wrong magnetic order, or give one to a crystal that really has none."], "structure": {"cell": {"a": 5.562, "c": 7.185}, "sites": [["Na", "4a", 0.198, 0.198, 0], ["Fe", "4a", 0.8141, 0.8141, 0], ["O", "8b", 0.1464, 0.7783, 0.9636]], "relaxed_in": "r²SCAN+U (U = 2.5 eV on Fe)", "before_relaxation": {"source": "a calculated one from the Materials Project", "space_group": "P4_12_12", "cell": {"a": 5.655, "c": 7.279}, "sites": [["Na", "4a", 0.1975, 0.1975, 0], ["Fe", "4a", 0.8132, 0.8132, 0], ["O", "8b", 0.1461, 0.7788, 0.9641]]}}, "values": {"formation_energy_eV_per_atom": -1.787, "energy_above_hull_meV_per_atom": 10, "band_gap_eV": 3.53, "gap_is_direct": false, "least_direct_gap_eV": 3.56, "density_g_per_cm3": 3.31, "volume_Å3_per_atom": 13.89, "magnetic_order": "antiferromagnetic", "kind_of_order_is_decided_in_this_method": true, "net_moment_μB_per_formula_unit": 0.0, "dimensions_of_bonding": 3, "is_polar": false, "nearest_neighbours_Å": {"Fe–O": 1.87, "Na–O": 2.28}, "neighbours": {"Na": "4 O (2 at 2.28 and 2 at 2.37 Å) [NaO₄, with angles of 77, 107, 110 and 132°]", "Fe": "4 O (2 at 1.87 and 2 at 1.88 Å) [FeO₄ tetrahedron, angles 103 to 114°]", "O": "2 Fe at 1.87 and 1.88 Å (129° apart) and 2 Na at 2.28 and 2.37 Å"}, "shortest_distances_of_other_pairs_Å": {"Na–Fe": 3.02, "Na–Na": 3.36, "Fe–Fe": 3.39}, "lowest_mixture_of_other_formulas": [{"formula": "Na3Fe5O9", "space_group": "C2/c", "share_of_atoms": 0.654, "formation_energy_eV_per_atom": -1.76, "structure_is_from": "the Materials Project"}, {"formula": "Na7Fe3O8", "space_group": "P-1", "share_of_atoms": 0.346, "formation_energy_eV_per_atom": -1.717, "structure_is_from": "the Materials Project"}], "energy_above_that_mixture_meV_per_atom": -42}, "measured": ["Measured on NaFeO2 (phase not stated): density 4.05 g/cm³.", "Measured on Na2Fe2O4 (phase not stated): formation enthalpy -1330.5 kJ/mol (298 K).", "Measured on NaFeO2 (R-3m): saturation moment per atom 1.25 μB (in a saturating field, pulsed-field magnetization to 25 T).", "Measured on NaFeO2 (Pna21): volume 13.60 Å³/atom (diffraction)."], "notes_on_the_results": {"notes": ["Through its 4 O, Na shares an edge with 1 Fe, and corners with 4 Na (Na–O–Na 93°) and 6 Fe. Through its 4 O, Fe shares an edge with 1 Na, and corners with 6 Na and 4 Fe (Fe–O–Fe 129°).", "The crystal lies 10 meV per atom above another structure of this formula, one from the Materials Project in space group R-3m. That structure has a formation energy of −1.797 eV per atom and 10.6 Å³ per atom, and is listed with 4 atoms in its primitive cell. On its own mesh of k-points, that structure's gap is 1.9 eV in r²SCAN+U (a full calculation may find another magnetic order, and a gap that differs by about 1 eV).", "The relaxed crystal is itself among the listed phases, one from the Materials Project, and the Materials Project or the COD lists a sample in its space group.", "Occupations of the d shells' natural orbitals, out of 1 for each spin, with U = 2.5 eV on Fe: Fe, majority 0.99 × 5 and minority 0.23, 0.22 × 2, 0.14, 0.13.", "The band gap is indirect, from X to Γ. The least direct gap lies at a point near k = (0.45, 0.45, 0). Here k is in the reciprocal axes of the conventional cell."]}, "run_times": {"relaxation_and_ground_state": ["r²SCAN+U single point, 12 runs: from 10 s (16 atoms, 36 k-points, light settings) to 72 s (16 atoms, 192 k-points, spin-polarised) on 4 vCPUs, summing to 4.9 min.", "r²SCAN+U single point, 5 runs (spin-polarised): from 8 s (32 atoms, 18 k-points, light settings) to 19 s (32 atoms, 32 k-points, light settings) on 16 vCPUs (AMD EPYC), summing to 63 s.", "r²SCAN+U single point (16 atoms, 36 k-points, spin-polarised, light settings): 3 s on one H100 GPU.", "r²SCAN+U relaxation, 2 runs (16 atoms, 36 k-points, spin-polarised, 6 steps): 9 to 11 s each on 16 vCPUs (AMD EPYC).", "r²SCAN+U single point with band energies, 3 runs (16 atoms, 192 k-points, spin-polarised): from 40 s (bands at 7 k-points) to 1.7 min (bands at 55 k-points) on 4 vCPUs (Intel Xeon), summing to 3.8 min.", "Together these used 57 vCPU-minutes and 3 s of an H100."]}}